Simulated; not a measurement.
{"property": "adsorption energy", "adsorbate": "CO2", "adsorbate_name": "carbon dioxide", "adsorbate_formula": "CO2", "surface": "bare Cu(100)", "series": ["Adsorption of oxidants on bare Cu(100), changing the oxidant"], "definition": "The energy of the slab with one adsorbate, less those of the relaxed clean slab and the free adsorbate, so that a negative one means binding. It has no zero-point, thermal or spin–orbit term.", "method": "Plane-wave PAW DFT in our DFT code, with a dipole correction and Gaussian smearing of 0.2 eV, extrapolated to none. r²SCAN+rVV10 relaxed the slabs at a cutoff of 570 eV with a shifted 2×2 mesh, and their energies are single points with a shifted 4×4 mesh. rev-vdW-DF2 and vdW-DF2 each relaxed the lowest structure and its references again, with no search of its own (so a looser form may be lower in it) and with the slab scaled to its own lattice, at 510 eV (570 for vdW-DF2). VASP 6.6.1 repeated the main single points at 600 eV, from two starts of the spins and with a free moment. Its slabs had real-space projectors, and each of their starts began with a rough run in RPBE. The free adsorbate is in a box, at Γ with 0.01 eV of smearing. Our DFT code's cutoffs are the middle of a smooth edge, and its single points have its search for lower electronic states. The slab's runs have no spin.", "slab": "The slab was cut from the bulk crystal, with 4 atomic layers. The lowest 2 are held at the bulk's places. Its cell has 64 Cu, and one adsorbate on one side, which is 0.99 per nm².", "search": "The learned potential PET-MAD with D3 and another learned potential proposed poses from 208 starts and 24 further moves. DFT took a few steps in 10 trials, and went on to relax 5. The search was for the whole molecule, and didn't look for its reactions, whose products may lie much lower. Starts were put in contact, so a barrier may lie between the gas and a structure here.", "known_errors": "Against 16 measured energies of NH₃ and small organic molecules on Cu, Ag, Au and Pt, r²SCAN+rVV10 failed our check. It missed them by 0.22 eV on average (31% of their mean), always binding too strongly, and changes between like cases by 0.22 eV (42%). The other methods' errors in the energies were 11% in rev-vdW-DF2, 34% in vdW-DF2 and 55% in RPBE (4 cases). Against the RPA on its own structures, on Cu, Ru, Mo and TiN, r²SCAN+rVV10 bound molecules more strongly by 0.42 eV on average (44%, in 38 cases), and atoms and radicals by 0.45 eV (12%, in 17). rev-vdW-DF2 did so by 21% and 13%. In 70 random cases, two searches that were at least as thorough as this one differed by over 0.05 eV in five (by up to 1.2 eV, or about 50%), and in a sixth only one of them found a minimum with the molecule whole. So a lower structure is missed in a few per cent or more. In 25 cases, 1.3 to 2 times the area moved the energy by 0.02 eV on average (1%), and 0.19 at most. On ten metallic faces two more held layers moved CO's and O's energies by 0.06 eV on average (2%), and by 0.13 at most.", "adsorption_energy_eV": {"r²SCAN+rVV10": -0.23, "rev-vdW-DF2": -0.14, "vdW-DF2": -0.15, "r²SCAN+rVV10 in VASP": -0.23}, "agreement": "The 3 functionals agree on the sign. They span 0.09 eV, or 39% of r²SCAN+rVV10's value.", "in_r²SCAN+rVV10": {"geometry": {"about": "A bond here is a distance within 0.4 Å of the sum of two covalent radii, or 0.3 Å with H.", "binding": "No atom of it is within bonding distance of the surface, and it has no ordinary hydrogen bond.", "pair_that_comes_nearest_to_a_bond_ang": {"adsorbate O to surface Cu": 3.03}, "height_of_its_lowest_O_over_the_outermost_Cu_ang": 3.02, "its_most_changed_bonds_free_and_adsorbed_ang": {"C–O": [[1.16, 1.162], [1.16, 1.162]]}, "largest_move_in_the_slab_but_for_H_ang": {"Cu": 0.0}, "shortest_distance_to_its_periodic_images_ang": 7.75}, "parts_of_the_energy_eV": {"straining_the_slab": 0.0, "straining_the_adsorbate": 0.0, "joining_the_two_in_those_shapes": -0.23}, "rVV10's_term_within_the_whole_eV": -0.14, "bader_charges_e": {"net_on_the_adsorbate's_atoms": -0.05}, "dipole_of_the_free_adsorbate_debye": 0.0, "work_function_clean_and_covered_eV": [4.66, 4.53], "d_band_centre_of_the_clean_site_from_the_fermi_level_eV": {"Cu": -2.5}, "vibrations": {"about": "Harmonic and unscaled. The slab is fixed. Modes against the surface are rough, and those under 100 cm⁻¹ aren't listed.", "free_per_cm": [2416, 1361, 668, 668], "adsorbed_per_cm": [2385, 1352, 645, 619], "change_of_zero_point_energy_on_adsorption_eV": 0.0}, "other_relaxed_structures": [{"binding": "Its C is bonded to 2 Cu of the surface; 1 of its O is bonded to 2 Cu of the surface.", "closest_bonds": ["adsorbate C (which had bonds to 2 O) to surface Cu, 2.10 Å", "adsorbate C (which had bonds to 2 O) to surface Cu, 2.11 Å"], "energy_from_the_same_zero_eV": -0.02}], "structure": {"about": "In Å, from the slab's nearest atom, with z along the outward normal.", "cell_ang": [[10.07, 0.0, 0.0], [0.0, 10.07, 0.0], [0.0, 0.0, 22.0]], "adsorbate": ["O -0.02 -2.41 3.04", "C -0.02 -1.25 3.03", "O -0.01 -0.09 3.02"], "nearest_atoms_of_the_slab": ["Cu 0.00 0.00 0.00", "Cu 0.00 -2.52 0.00", "Cu -2.52 0.00 0.00", "Cu -2.52 -2.52 0.00", "Cu 2.52 0.00 0.00", "Cu 2.52 -2.52 0.00", "Cu 0.00 2.52 0.00", "Cu 0.00 -5.04 0.00", "Cu -2.52 2.51 0.00", "Cu 2.52 2.51 0.00"]}}, "as_the_other_functionals_relaxed_it": {"rev-vdW-DF2": {"lattice_longer_by_percent": 1.3, "distance_from_its_O_to_Cu_ang": 3.32}, "vdW-DF2": {"lattice_longer_by_percent": 5.4, "distance_from_its_O_to_Cu_ang": 3.44}}, "orbital_levels_from_the_vacuum_eV": {"about": "An empty level within 1.2 eV of the vacuum is left out.", "r²SCAN+rVV10": {"free_adsorbate": {"highest_filled": -9.39}}}, "runs_below": "They are those on the slab with its adsorbate, and any that ran out of memory. The references' had like inputs, and are left out with their warnings. The first steps were stopped after six on purpose, which our DFT code can call a failure.", "run_times": ["relaxations with a learned potential, and not DFT (67 atoms): 19 s on one shared H100.", "search for poses with the learned potential PET-MAD-S 1.6.0 and D3 (67 atoms): 540 s on 16 vCPUs (Intel Xeon).", "r²SCAN+rVV10 first steps from several poses in our DFT code, 3 runs (67 atoms): 408 to 818 s each on 8 vCPUs (AMD EPYC).", "r²SCAN+rVV10 relaxation in our DFT code, 4 runs (67 atoms): 100 to 585 s each on 8 vCPUs (AMD EPYC, Intel Xeon).", "r²SCAN+rVV10 forces at displaced structures, for vibrations, in our DFT code (67 atoms): 1,509 s on 8 vCPUs (Intel Xeon).", "r²SCAN+rVV10 single point in our DFT code, 3 runs (67 atoms): 230 to 664 s each on 16 vCPUs (AMD EPYC, Intel Xeon).", "rev-vdW-DF2 relaxation in our DFT code (67 atoms): 478 s on 8 vCPUs (Intel Xeon).", "rev-vdW-DF2 single point in our DFT code (67 atoms): 60 s on 16 vCPUs (AMD EPYC).", "vdW-DF2 relaxation in our DFT code (67 atoms): 457 s on 8 vCPUs (Intel Xeon).", "vdW-DF2 single point in our DFT code (67 atoms): 89 s on 16 vCPUs (AMD EPYC)."]}